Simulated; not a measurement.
{"formula": "Ca2BN2Cl", "space_group": "Pnma", "property": "elastic stiffness", "method": {"name": "r²SCAN, from the stresses under strains of about 1% with the atoms relaxed, at 0 K", "program": "dft", "known_error": "In our tests of r²SCAN on semiconductors and insulators without moments, the bulk modulus was typically 6% from the measured one (167 crystals), and the shear modulus 4%, mostly too high (57)."}, "notes": ["The constants are the independent ones, in Voigt's notation, with x along a and y in the plane of a and b.", "The first three moduli are a polycrystal's, as Hill's means of Reuss's and Voigt's bounds, and they give the sound speeds and the Debye temperature. The hydrostatic bulk modulus is a single crystal's, in the limit of zero pressure. The minimum conductivity is Cahill's estimate of what vibrations alone would carry in the same solid fully disordered, at high temperature, and isn't the crystal's.", "An elastically stable crystal can still have unstable vibrations.", "The remaining notes are on the crystal's structure and ground state.", "The gap in r²SCAN is typically 20 to 30% too narrow, by our tests."], "values": {"bulk_modulus_GPa": 66.6, "shear_modulus_GPa": 27.7, "young_modulus_GPa": 73.0, "poisson_ratio": 0.32, "elastically_stable": true, "elastic_constants_GPa": {"C11": 102, "C12": 40.0, "C13": 60.2, "C22": 99.4, "C23": 44.0, "C33": 115, "C44": 27.1, "C55": 24.5, "C66": 31.0}, "density_g_per_cm3": 2.52, "hydrostatic_bulk_modulus_GPa": 66.0, "bulk_modulus_bounds_GPa": [66.0, 67.2], "shear_modulus_bounds_GPa": [27.4, 28.0], "universal_anisotropy_index": 0.12, "bulk_over_shear_modulus": 2.4, "young_moduli_along_x_y_z_GPa": [66.7, 78.5, 74.7], "linear_compressibilities_along_x_y_z_per_TPa": [5.26, 6.4, 3.49], "longitudinal_sound_speed_km_per_s": 6.41, "transverse_sound_speed_km_per_s": 3.32, "mean_sound_speed_km_per_s": 3.71, "debye_temperature_K": 430, "minimum_lattice_thermal_conductivity_W_per_m_K": 1.1}, "measured": ["Measured on Ca2(BN2)Cl (orthorhombic): density 2.523 g/cm³ (from X-ray cell).", "Measured on Ca2(BN2)Cl (orthorhombic): density 2.5 g/cm³ (from X-ray cell)."], "structure": {"cell": {"a": 11.639, "b": 3.889, "c": 8.989}, "sites": [["Ca", "4c", 0.0898, 0.25, 0.1091], ["Ca", "4c", 0.17, 0.25, 0.5502], ["B", "4c", 0.3346, 0.25, 0.3185], ["N", "4c", 0.2871, 0.25, 0.1837], ["N", "4c", 0.3775, 0.25, 0.4575], ["Cl", "4c", 0.4387, 0.25, 0.8471]], "relaxed_in": "r²SCAN", "starting_structure": "a measured one from the Crystallography Open Database"}, "ground_state": {"method": "r²SCAN", "program": "dft", "energy_above_hull_meV_per_atom": 0, "magnetic_order": "none"}, "run_times": {"this_property": ["r²SCAN relaxation in a fixed cell for the elastic constants, 5 runs (24 atoms, 60 k-points): from 22 s (2 steps) to 3.4 min (4 steps) on 4 vCPUs, summing to 5.9 min.", "r²SCAN relaxation in a fixed cell for the elastic constants, 2 runs (24 atoms, 60 k-points, 4 steps): 4 s each on one H100 GPU.", "Together these used 24 vCPU-minutes and 7 s of an H100."]}}